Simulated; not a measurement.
{"formula": "AlAsO3", "space_group": "R-3", "property": "band gap", "method": {"name": "HSE06, without phonons or spin–orbit coupling, but for the values that name the coupling", "program": "dft"}, "notes": ["HSE06's band edges were sought on its k-mesh, at points where the ground state's bands lie at or near their edges, and where its own levels pointed to a narrower gap. So a place that symmetry doesn't fix is usually taken from those bands, and is only rough.", "Coordinates of k are in the reciprocal axes of the conventional cell."], "values": {"band_gap_eV": 5.11, "gap_type": "indirect", "valence_top_at": "Γ", "conduction_bottom_at": "near k = (0.31, 0.25, 0.46)", "least_direct_gap_eV": 5.7, "least_direct_gap_at": "near k = (0.3, 0.3, 0.6)", "band_gap_with_spin_orbit_eV": 5.11}, "structure": {"cell": {"a": 4.748, "c": 18.953}, "sites": [["Al", "6c", 0, 0, 0.1668], ["As", "6c", 0, 0, 0.4013], ["O", "18f", 0.0004, 0.3375, 0.5548]], "relaxed_in": "r²SCAN+rVV10", "starting_structure": "a calculated one from the Alexandria database"}, "ground_state": {"method": "r²SCAN+rVV10", "program": "dft", "energy_above_hull_meV_per_atom": 1, "band_gap_eV": 4.22, "magnetic_order": "none"}, "notes_on_the_results": {"notes": ["Spin–orbit coupling doesn't change the gap in r²SCAN on this structure, and so is taken not to change HSE06's."], "on_the_method": {"known_error": "In our tests on crystals other than halides to which it gave 4 to 6 eV, HSE06 missed 14 measured band gaps by 0.4 eV on average, nearly always too narrow, and 28 edges of absorption by as much, either way."}}, "run_times": {"this_property": ["HSE06 single point with band energies (10 atoms, 49 k-points, bands at 4 k-points): 10 s on 16 vCPUs (AMD EPYC).", "r²SCAN single point, 2 runs (10 atoms): 5 s (81 k-points) and 9 s (320 k-points) on 4 vCPUs (AMD EPYC).", "r²SCAN single point with band energies, 3 runs (10 atoms, 81 k-points): from 7 s (bands at 33 k-points) to 11 s (bands at 99 k-points) on 4 vCPUs (AMD EPYC), summing to 25 s.", "r²SCAN+SOC single point with band energies (10 atoms, 81 k-points, with a search for the band edges over many further k-points): 6 s on 16 vCPUs (AMD EPYC).", "Together these used 6.9 vCPU-minutes.", "Of these, the runs added for a study of the band edges with spin–orbit coupling (methods run: r²SCAN, r²SCAN+SOC) used 4.2 vCPU-minutes.", "A calculation may also rest on runs that weren't added for it."]}}